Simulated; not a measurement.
{"formula": "La3Ag2N", "space_group": "Cmmm", "property": "electric field gradients and quadrupole couplings", "method": {"name": "r²SCAN", "program": "dft", "known_error": "In our tests on 74 crystals, 83 quadrupole couplings of various elements lay typically 10% from the measured ones, and within 25% four times in five, though small ones can be far off."}, "notes": ["The gradients are for atoms at rest. Vzz is the tensor's principal value of largest size. A coupling is the size of eQVzz/h, for the isotope's tabulated quadrupole moment Q (Stone, IAEA, INDC(NDS)-0833, 2021). A site's number counts its element's sites in the structure's order."], "caution": "Some of these results are doubtful; see the notes after them.", "structure": {"cell": {"a": 5.167, "b": 14.872, "c": 3.813}, "sites": [["La", "2a", 0, 0, 0], ["La", "4j", 0, 0.3789, 0.5], ["Ag", "4i", 0, 0.2063, 0], ["N", "2b", 0.5, 0, 0]], "relaxed_in": "r²SCAN", "starting_structure": "a calculated one from the Alexandria database"}, "values": {"sites": {"La1": {"Vzz_1e21_V_per_m2": -33.1, "asymmetry": 0.17, "isotope": "139La", "quadrupole_coupling_size_MHz": 165, "highest_NQR_line_MHz": 35.3}, "La2": {"Vzz_1e21_V_per_m2": 12.2, "asymmetry": 0.05, "isotope": "139La", "quadrupole_coupling_size_MHz": 60.9, "highest_NQR_line_MHz": 13.0}, "Ag": {"Vzz_1e21_V_per_m2": -13.4, "asymmetry": 0.79}, "N": {"Vzz_1e21_V_per_m2": -1.73, "asymmetry": 0.27, "Vzz_axis": "along a (towards a neighbouring La)", "isotope": "14N", "quadrupole_coupling_size_MHz": 0.855, "highest_NQR_line_MHz": 0.699}}}, "ground_state": {"method": "r²SCAN", "program": "dft", "energy_above_hull_meV_per_atom": 18, "magnetic_order": "none"}, "notes_on_the_results": {"notes": ["By Löwdin's projections, N's p orbital along the axis of Vzz holds 1.41 electrons, and the two across it 1.34 each on average. These counts move charge from anions to cations, so they compare only between sites with like neighbours, and to about 0.03 electron. In our tests an imbalance of under 0.2 electron followed the gradient poorly.", "At La1, La2 and Ag, a coarser mesh of k-points may change the gradient by up to a quarter, or by 0.04 × 10²¹ V/m² where it is small."]}, "run_times": {"this_property": ["r²SCAN single point with electric field gradients (6 atoms, 2,880 k-points): 21 s on 16 vCPUs (AMD EPYC).", "r²SCAN single point with electric field gradients (6 atoms, 1,296 k-points): 35 s on 4 vCPUs (AMD EPYC).", "r²SCAN single point (6 atoms, 660 k-points): 32 s on 4 vCPUs (AMD EPYC).", "Together these used 10 vCPU-minutes."]}}